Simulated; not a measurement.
{"formula": "Ti6PdSn2", "space_group": "P-62m", "property": "electric field gradients and quadrupole couplings", "method": {"name": "r²SCAN", "program": "our DFT code", "known_error": "In our tests on 74 crystals, none a known magnet or with a U, 83 quadrupole couplings lay typically 10% from the measured ones, but small ones can be far off, and in four salts with nearly degenerate d orbitals Fe's Mössbauer splittings were mostly 1.6 to 3 times too large."}, "notes": ["The gradients are for atoms at rest. Vzz is the tensor's principal value of largest size. A coupling is the size of eQVzz/h, for the isotope's tabulated quadrupole moment Q (Stone, IAEA, INDC(NDS)-0833, 2021). A site's number counts its element's sites in the structure's order.", "Spin–orbit coupling is left out, which can move the gradients at and beside Sn. In our tests it moved some heavy elements' by next to nothing, and Bi's in Bi₂Se₃ by over half.", "The gradient at Pd is what is left of large parts that cancel. In our repeats of gradients over 0.3 × 10²¹ V/m² that passed our other checks, our DFT code's and VASP's sizes differed by over a quarter at 3 of 36 sites of Pd and 12 of 55 of Pt.", "The remaining notes are on the crystal's structure and ground state.", "r²SCAN can give a metal moments that are too large, or that the real one lacks, and can choose the wrong order."], "caution": "Some of these results are doubtful; see the notes after them.", "structure": {"cell": {"a": 7.559, "c": 3.315}, "sites": [["Ti", "3f", 0.3918, 0, 0], ["Ti", "3g", 0.7427, 0, 0.5], ["Pd", "1a", 0, 0, 0], ["Sn", "2d", "1/3", "2/3", 0.5]], "relaxed_in": "r²SCAN", "starting_structure": "a calculated one from the Alexandria database"}, "values": {"sites": {"Ti1": {"Vzz_1e21_V_per_m2": 3.24, "asymmetry": 0.03, "Vzz_axis": "at right angles to c", "isotope": "49Ti", "quadrupole_coupling_size_MHz": 19.3, "highest_NQR_line_MHz": 4.14}, "Ti2": {"Vzz_1e21_V_per_m2": -1.29, "asymmetry": 0.1, "Vzz_axis": "along c", "isotope": "49Ti", "quadrupole_coupling_size_MHz": 7.7, "highest_NQR_line_MHz": 1.65}, "Pd": {"Vzz_1e21_V_per_m2": 16.2, "asymmetry": 0.03, "isotope": "105Pd", "quadrupole_coupling_size_MHz": 259, "highest_NQR_line_MHz": 77.8}, "Sn": {"Vzz_1e21_V_per_m2": 17.1, "asymmetry": 0.04}}}, "ground_state": {"method": "r²SCAN", "program": "our DFT code", "energy_above_hull_meV_per_atom": 63, "magnetic_order": "antiferromagnetic"}, "notes_on_the_results": {"notes": ["At Pd and Sn, a coarser mesh of k-points may change the gradient by up to a quarter, or by 0.04 × 10²¹ V/m² where it is small.", "The gradients are those of the magnetic state, whose order, uneven filling of the orbitals or slight distortion can give a site a gradient or an asymmetry that the structure's symmetry forbids. Where it makes a site's atoms differ, the largest is given. Vzz runs from +3.09 to +3.24 at Ti1 and from −1.29 to −1.18 at Ti2. An NQR line leaves out the hyperfine field of that order, which would split it.", "The remaining notes are on the crystal's structure and ground state.", "In its magnetic order, a distortion strains the crystal by up to 0.2%, which is averaged out in the structure that is given."]}, "run_times": {"this_property": ["Our DFT code, r²SCAN single point with electric field gradients, 2 runs (18 atoms, spin-polarised): 2.4 min (300 k-points) and 3.5 min (640 k-points) on 16 vCPUs (Intel Xeon)."]}}